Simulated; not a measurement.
{"formula": "Gd3NbO7", "space_group": "Cmcm", "property": "electronic permittivity and Born charges", "method": {"name": "HSE06 perturbation theory, with the ions held, on the structure from r²SCAN, in its magnetic order and averaged over that order's domains", "program": "dft", "known_error": "In our tests of HSE06 on 15 magnetic insulators, beside four in which it gave no value or didn't finish, the electronic permittivity was typically 6% from the measured one, and no crystal's mean error was much over 10%, except in two compounds of Eu, whose values were 20 and 51% too high."}, "notes": ["The remaining notes are on the crystal's structure and ground state.", "In a wide-gap oxide of Ti, V, Nb, Ta, Mo or W, the gap in r²SCAN is typically 0 to 15% below the measured edge of absorption, by our tests.", "r²SCAN can choose the wrong magnetic order, or give one to a crystal that really has none."], "caution": "Some of these results are doubtful; see the notes after them.", "structure": {"cell": {"a": 7.479, "b": 10.617, "c": 7.563}, "sites": [["Gd", "4a", 0, 0, 0], ["Gd", "8g", 0.2325, 0.2678, 0.25], ["Nb", "4b", 0, 0.5, 0], ["O", "4c", 0, 0.1365, 0.25], ["O", "4c", 0, 0.4361, 0.25], ["O", "4c", 0, 0.871, 0.25], ["O", "16h", 0.1952, 0.3765, 0.5315]], "relaxed_in": "r²SCAN", "starting_structure": "a calculated one from the Materials Project"}, "values": {"electronic_permittivity": null, "refractive_index": null, "principal_refractive_indices": null, "birefringence": null, "reflectance_below_the_gap": null, "electronic_polarisability_Å3_per_formula_unit": null, "electronic_permittivity_tensor": null, "born_charges_e": null}, "ground_state": {"method": "r²SCAN", "program": "dft", "energy_above_hull_meV_per_atom": 0, "magnetic_order": "antiferromagnetic", "kind_of_order_is_decided_in_this_method": false}, "notes_on_the_results": {"notes": ["The numbers that follow are only as calculated, and are too unsure to count as results. The response to a field didn't converge with the k-points of our usual mesh, and a run on a finer one gave no result.", "Electronic permittivity ε∞, with the ions held: 4.34 along a, 4.28 along b and 4.12 along c, with a mean of 4.25. Well below the gap and above the vibrations, the mean gives a refractive index of 2.061, and the birefringence is 0.051.", "Born charges in e, as means over directions, with their range over an element's sites: Gd +4.02 to +4.08, Nb +7.09, O −2.86 to −2.69.", "The structure's stability wasn't tested in HSE06. In PBEsol a vibration at Γ is imaginary, at 58i cm⁻¹.", "The remaining notes are on the crystal's structure and ground state.", "The magnetic order is undecided, since the lowest states are too close to rank with confidence.", "The gap depends on the order: in r²SCAN and on the same k-points, another state, with a net moment of 7.0 μB per formula unit, has a gap that is 0.19 eV narrower."]}, "run_times": {"this_property": ["HSE06 single point (22 atoms, 8 k-points, spin-polarised): 2.5 min on 16 vCPUs (Intel Xeon).", "HSE06 DFPT permittivity and Born charges with their ground state (22 atoms, 8 k-points, spin-polarised): 12 min on 16 vCPUs (AMD EPYC).", "HSE06 DFPT permittivity and Born charges with their ground state, unfinished (22 atoms, 45 k-points, spin-polarised): 10 h on 16 vCPUs (Intel Xeon).", "Together these used 170 vCPU-hours."]}}